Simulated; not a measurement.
{"formula": "VFePd14", "space_group": "P4/mmm", "property": "relaxed structure and formation energy", "method": {"name": "r²SCAN", "program": "dft", "known_error": "On magnetic metals in our tests, it missed measured formation enthalpies by 0.08 eV per atom and volumes by 2% on average. Its competing phases and elements may have used any of our builds. Put on one zero, their energies agreed within 0.13 meV per atom in nine of ten, but about one magnetic run in fifty ended in another state."}, "notes": ["A learned potential took the relaxation's first steps, and DFT finished it. No distortion of lower symmetry was looked for, except any that an order of spins or orbitals brings, so the crystal may be unstable against one.", "The hull is built from a list of measured and predicted phases of these elements, in the same method. Most of those were relaxed by a learned potential and then loosely by DFT, which in a few left the potential's cell as it was.", "In our tests the cohesive energies of 22 transition metals missed by 0.4 eV per atom on average, and a compound carries its elements' errors in proportion.", "The states at the Fermi level are averaged over about 0.1 eV.", "A label such as Pd1 counts that element's sites, in the structure's order.", "The formation energy is relative to bcc V, ferromagnetic bcc Fe and fcc Pd (ferromagnetic in r²SCAN, unlike the real metal; the moments lower that metal by about 10 meV per Pd atom).", "Our list of phases has no other structure of this formula, so none was compared.", "r²SCAN puts the magnetic metals Cr, Fe and Co too low in energy beside many of their compounds, so one that has been made can seem unstable, most of all where that element is among its competing phases. In our tests, the formation energies of CoSb, Co₂P, Zr₂Co, HfCo₂, FeGe, FeSi and Cr₃Si lay about 0.1 to 0.2 eV per atom above measured ones, but those of Pt's alloys with Cr or Fe (CrPt₃, FePt, FePt₃ and Fe₃Pt) lay about as far below.", "r²SCAN can give a metal moments that are too large, or that the real one lacks, and can choose the wrong order."], "structure": {"cell": {"a": 5.509, "c": 7.745}, "sites": [["V", "1a", 0, 0, 0], ["Fe", "1c", 0.5, 0.5, 0], ["Pd", "1b", 0, 0, 0.5], ["Pd", "1d", 0.5, 0.5, 0.5], ["Pd", "2e", 0, 0.5, 0.5], ["Pd", "2f", 0, 0.5, 0], ["Pd", "8r", 0.2494, 0.2494, 0.2414]], "relaxed_in": "r²SCAN", "before_relaxation": {"source": "a calculated one from the Alexandria database", "space_group": "P4/mmm", "cell": {"a": 5.573, "c": 7.755}, "sites": [["V", "1a", 0, 0, 0], ["Fe", "1c", 0.5, 0.5, 0], ["Pd", "1b", 0, 0, 0.5], ["Pd", "1d", 0.5, 0.5, 0.5], ["Pd", "2e", 0, 0.5, 0.5], ["Pd", "2f", 0, 0.5, 0], ["Pd", "8r", 0.2488, 0.2488, 0.2405]]}}, "values": {"formation_energy_eV_per_atom": -0.133, "energy_above_hull_meV_per_atom": 17, "cohesive_energy_eV_per_atom": 4.3, "band_gap_eV": 0.0, "states_at_fermi_level_per_eV_per_atom": 0.91, "unenhanced_sommerfeld_coefficient_mJ_per_K2_per_mol_of_atoms": 2.14, "density_g_per_cm3": 11.28, "volume_Å3_per_atom": 14.69, "magnetic_order": "ferrimagnetic", "kind_of_order_is_decided_in_this_method": true, "net_moment_μB_per_formula_unit": 4.52, "dimensions_of_bonding": 3, "is_polar": false, "nearest_neighbours_Å": {"Fe–Pd": 2.7, "Pd–Pd": 2.7, "V–Pd": 2.7}, "neighbours": {"V": "12 Pd (8 at 2.70 and 4 at 2.75 Å) [cuboctahedron]", "Fe": "12 Pd (8 at 2.70 and 4 at 2.75 Å) [cuboctahedron]", "Pd1, Pd2 and Pd3": "12 Pd at 2.75 to 2.80 Å [cuboctahedron]", "Pd4": "8 Pd at 2.70 Å, 2 V at 2.75 Å and 2 Fe at 2.75 Å [cuboctahedron]", "Pd5": "1 V at 2.70 Å, 10 Pd at 2.70 to 2.80 Å and 1 Fe at 2.70 Å [cuboctahedron]"}, "shortest_distances_of_other_pairs_Å": {"V–Fe": 3.9}, "lowest_mixture_of_other_formulas": [{"formula": "VPd8", "space_group": "I4/mmm", "share_of_atoms": 0.562, "formation_energy_eV_per_atom": -0.173, "structure_is_by_analogy": true}, {"formula": "FePd5", "space_group": "Cmmm", "share_of_atoms": 0.25, "formation_energy_eV_per_atom": -0.135, "structure_is_from": "Alexandria"}, {"formula": "FePd8", "space_group": "I4/mmm", "share_of_atoms": 0.188, "formation_energy_eV_per_atom": -0.104, "structure_is_from": "OQMD"}], "energy_above_that_mixture_meV_per_atom": 17}, "run_times": {"relaxation_and_ground_state": ["The learned potential PET-OMat, first guess at the structure, which DFT may not use (16 atoms): 10 s on 4 vCPUs (AMD EPYC).", "r²SCAN single point, 4 runs (16 atoms): from 28 s (150 k-points, light settings) to 68 s (150 k-points, spin-polarised, light settings) on 4 vCPUs (Intel Xeon), summing to 2.9 min.", "r²SCAN single point, 7 runs (spin-polarised): from 22 s (32 atoms, 100 k-points, light settings) to 2.0 min (64 atoms, 50 k-points, light settings) on 16 vCPUs, summing to 8.3 min.", "r²SCAN relaxation (16 atoms, 150 k-points, spin-polarised, 6 steps): 2.4 min on 16 vCPUs (AMD EPYC).", "r²SCAN relaxation (16 atoms, 150 k-points, spin-polarised, 7 steps): 16 min on 4 vCPUs (Intel Xeon).", "r²SCAN single point, 4 runs (16 atoms, spin-polarised): from 2.6 min (150 k-points, light settings) to 16 min (864 k-points) on 4 vCPUs (Intel Xeon), summing to 24 min.", "r²SCAN single point, 3 runs (16 atoms, spin-polarised): from 79 s (256 k-points, light settings) to 4.1 min (864 k-points) on 16 vCPUs, summing to 7.2 min.", "r²SCAN relaxation, 2 runs (spin-polarised, 5 steps): 29 s (16 atoms, 150 k-points) and 56 s (32 atoms, 100 k-points) on 16 vCPUs (AMD EPYC).", "r²SCAN single point, 4 runs (16 atoms, spin-polarised): from 48 s (36 k-points) to 4.7 min (864 k-points) on 4 vCPUs (Intel Xeon), summing to 12 min.", "r²SCAN relaxation, 2 runs (16 atoms, 150 k-points, spin-polarised): 81 s (2 steps) and 2.9 min (5 steps) on 4 vCPUs (Intel Xeon).", "r²SCAN relaxation (16 atoms, 864 k-points, spin-polarised, 4 steps): 1.7 min on 16 vCPUs (Intel Xeon).", "r²SCAN single point with band energies (16 atoms, 864 k-points, bands at 100 k-points, spin-polarised): 7.6 min on 4 vCPUs (Intel Xeon).", "Together these used 10 vCPU-hours."]}}